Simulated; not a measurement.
{"formula": "Nb3Ru4Ga", "space_group": "R-3m", "property": "optical response and colour of a metal", "method": {"name": "r²SCAN", "program": "dft", "known_error": "In our tests on 21 metals, its reflectance near 633 nm missed the measured one by 4 percentage points in the median, but by 19 to 28 in copper, TiN and AuAl₂, and in an earlier test by 38 in VN."}, "notes": ["The spectrum is that of independent particles, without local fields or spin–orbit coupling. The free electrons' damping isn't calculated, but taken as 0.1 eV. The transitions between bands are smeared by 0.1 eV, and their lifetimes, which would smooth peaks and dips, are left out.", "A reflectance is a flat surface's at normal incidence, and the colour is that of its mirror reflection in daylight. They and ε are means over polarisations. The film is free-standing and has that mean ε, and the sunlight is AM1.5G. The sphere is far smaller than the wavelength, and a value for a range is a mean over photon energy.", "These are the figures of the magnetic order that is given, and can change much with that order. The plasma energy and colour can be far off if the moments are false.", "The lowest plasmon is taken as the first energy at which ε₁ rises through zero with an ε₂ under 2, or under 5 if that zero is sharp. The strongest peak of energy loss can lie far higher. Over 8 eV ε₁ often grazes zero, so the plasmon can be many eV wide, and another zero could have counted. Its energy hasn't been tested against measurement."], "caution": "The crystal's structure or ground state is in some doubt; see the notes after the results.", "structure": {"cell": {"a": 4.384, "c": 21.855}, "sites": [["Nb", "3a", 0, 0, 0], ["Nb", "6c", 0, 0, 0.248], ["Ru", "6c", 0, 0, 0.1259], ["Ru", "6c", 0, 0, 0.378], ["Ga", "3b", 0, 0, 0.5]], "relaxed_in": "r²SCAN", "starting_structure": "a calculated one from the Alexandria database"}, "values": {"unscreened_plasma_energy_of_free_electrons_eV": 2.5, "least_unscreened_plasma_energy_over_polarisations_eV": 1.87, "polarisation_of_plasmon_and_onset": "across c", "lowest_plasmon_eV": 14.36, "interband_onset_eV": null, "reflectance_percent": {"450 nm": 58, "550 nm": 58, "633 nm": 58, "650 nm": 58}, "permittivity_at_633_nm": {"ε1": 16, "ε2": 34}, "interband_ε2": {"0.5 eV": 74, "0.75 eV": 39, "1 eV": 30, "1.25 eV": 30, "1.5 eV": 32, "2 eV": 34, "3 eV": 31, "5 eV": 15}, "colour_CIELAB": {"L*": 81, "a*": 0, "b*": 0, "C*": 0}, "sunlight_absorbed_by_an_opaque_piece_percent": 42, "daylight_through_a_10_nm_film_percent": 12, "width_of_hyperbolic_range_eV": 0.0, "absorption_of_a_small_sphere_in_water_um2_per_um3": {"400 to 700 nm": 6.9, "700 to 1350 nm": 3.0}, "mean_interband_ε2_from_800_to_2500_nm": 37}, "ground_state": {"method": "r²SCAN", "program": "dft", "energy_above_hull_meV_per_atom": 55, "magnetic_order": "ferromagnetic", "kind_of_order_is_decided_in_this_method": false}, "notes_on_the_results": {"notes": ["The free electrons' plasma energy is 2.50 eV (2.8 across c and 1.9 along c). The plasmon is given for light polarised across c, where the crystal conducts best. That polarisation's ε₁ first rises through zero at 0.88 eV, but with an ε₂ of 32 that is too damped to count as a plasmon. The lowest zero that is sharp, or has little loss, is the plasmon at 14.36 eV.", "For light polarised across c, the ε₂ of the transitions between bands is already over 1 at 0.3 eV, the lowest energy that is looked at, so no onset is given. A clear window, in which it stays under 1 just above the plasmon, is looked for only where the plasmon lies under 5 eV.", "At 633 nm, depending on the polarisation, it reflects 58% across c and 56% along c, a contrast of 3 points by the unrounded values.", "The absorption of a small sphere of it in water has no strong, clear peak between 0.5 and 5 eV, but rises to 33 μm² per μm³ by 5 eV. The sphere's plasmon needs ε₁ near −3.5 and a small ε₂.", "From 0.3 eV, the lowest energy that is looked at, to 0.87 eV, ε₁ is negative for one polarisation and positive for another. But to count as hyperbolic it has to be larger in size than ε₂ in both, and no such range is 0.05 eV wide. Within that stretch it comes nearest at 0.68 eV, where ε is −15 + 57i across c and 22 + 35i along c.", "The remaining notes are on the crystal's structure and ground state.", "The magnetic order is undecided, since the lowest states are too close to rank with confidence. DFT often gives a metal weak moments that the real one lacks, so this one's may not be real."]}, "run_times": {"this_property": ["r²SCAN single point with independent-particle optics (8 atoms, 864 k-points, 133 bands, k·p interpolation between the k-points, spin-polarised): 67 s on 16 vCPUs (AMD EPYC)."]}}